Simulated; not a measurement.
{"formula": "In4As3Te", "space_group": "I-42m", "property": "surface energy and work function", "of": {"face": "(0 0 1)", "terminations": ["2 In, with 2 As at 1.46 Å beneath it as cut", "AsTe, with 2 In at 1.68 Å beneath it as cut"]}, "method": {"name": "r²SCAN+rVV10 on a slab", "program": "dft", "known_error": "In our r²SCAN tests, work functions were 0.2 eV too low on average and up to 0.7 (37 faces of 16 crystals), and five elements' mean surface energies within 21% of measurement; compounds' are untested."}, "notes": ["The surface stress is rough: in our test on one face of a metal, it went from 0.8 to 1.9 N/m with the mesh and the thickness.", "The cut breaks 5.1 In–As (2.66 Å) and 5.1 In–Te (2.92 Å) bonds per nm², for the two new faces together.", "The slab's two sides differ, so its energy and stress are their means, and any pair of numbers is in the order of the terminations.", "The slab is bare and stoichiometric. A learned potential (PET-OMat) chose its cut and starting positions, from which r²SCAN+rVV10 relaxed it, with its middle held. A reconstruction may have been missed, and no other thickness was tried.", "The values leave out spin–orbit coupling."], "caution": "Some of these results are doubtful; see the notes after them.", "structure": {"cell": {"a": 6.282, "c": 12.569}, "sites": [["In", "8i", 0.2311, 0.2311, 0.134], ["As", "2a", 0, 0, 0], ["As", "4d", 0, 0.5, 0.25], ["Te", "2b", 0, 0, 0.5]], "relaxed_in": "r²SCAN+rVV10", "starting_structure": "a calculated one from the Alexandria database", "slab": {"atoms": 16, "thickness_A": 12.6, "surface_cell": {"a": 6.28, "b": 6.28, "gamma": 90.0}}}, "values": {"mean_surface_energy_J_per_m2": 0.58, "work_function_eV": [4.58, 4.48], "mean_tensile_surface_stress_averaged_over_directions_N_per_m": 1.8, "outer_atoms_move_out_from_slab_middle_A": [{"In": {"least": -0.55, "greatest": 0.41}}, {"As": -0.01, "Te": -0.11}]}, "ground_state": {"method": "r²SCAN+rVV10", "program": "dft", "energy_above_hull_meV_per_atom": 109, "magnetic_order": "none"}, "notes_on_the_results": {"notes": ["Relaxing forms new As–Te bonds of 2.71 Å.", "It moves In atoms by up to 1.2 Å, so the values are of a face that has rearranged, and may no longer end as it was cut.", "The slab has a gap of 0.17 eV, at whose middle the Fermi level is taken.", "Another cut of this face gives 0.61 J/m², as the mean of its two sides.", "Another cut of this face gives 0.61 J/m²."]}, "run_times": {"this_property": ["The learned potential PET-OMat, first guess at the structure, which DFT may not use (8 atoms): 9 s on 4 vCPUs (AMD EPYC).", "The learned potential PET-OMat, screening and relaxations of candidate slabs, 4 runs (at most 112 atoms): from 52 s (1 face) to 5.6 min (12 faces) on 16 vCPUs, summing to 9.0 min.", "r²SCAN+rVV10 relaxation in a fixed cell, 7 runs (cell with vacuum): from 29 s (16 atoms, 36 k-points, 7 steps) to 4.3 min (48 atoms, 20 k-points, 7 steps) on 16 vCPUs (AMD EPYC), summing to 19 min.", "r²SCAN+rVV10 single point, 13 runs: from 30 s (8 atoms, 891 k-points) to 2.7 min (48 atoms, 40 k-points, cell with vacuum) on 16 vCPUs (AMD EPYC), summing to 17 min.", "r²SCAN+rVV10 single point with band energies, 2 runs (cell with vacuum): 44 s (16 atoms, 81 k-points, bands at 13 k-points) and 95 s (32 atoms, 45 k-points, bands at 14 k-points) on 16 vCPUs (AMD EPYC).", "Together these used 13 vCPU-hours.", "These runs were for 7 cuts of its faces together."]}}